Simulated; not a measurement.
{"film": "Mo", "face": "Mo(110)", "precursor": "MoO2I2", "co_reactants": ["O2", "H2"], "about": "A calculated cycle of thermal atomic layer deposition (ALD), in growth on one face of the film itself, so it says nothing of nucleation on another material. Its values are calculated, and use a measurement only where they say so. The precursor and the process may never have been tried, and volatility wasn't calculated. * marks an adsorbed species, (g) a gas and (s) a solid. Formulas show which atoms are joined, and no multiple bonds.", "caveat": "In rev-vdW-DF2's tests of this slab with Cl, CO and an adatom, a finer k-mesh than the energies' moved an energy of adsorption by up to 0.03 eV (1.5%), a wider cell (where the site was the same) by 0.02 eV (0.8%), and more held layers by 0.02 eV (0.9%), where the percentages are of those energies' mean size.", "series": ["Thermal ALD on Mo(110) with O2 and then H2, in which the metal's precursor changes", "Thermal ALD on Mo(110) from MoO2I2, in which the co-reactant changes", "Thermal ALD from MoO2I2 and O2 and then H2, in which the film or its face changes"], "conditions": "MoO2I2 at 10 Pa for 2 s, then O2 at 100 Pa for 10 s, then H2 at 100 Pa for 10 s, each followed by 5 s in vacuum.", "method": {"slab": "The slab was cut from the crystal at rev-vdW-DF2's lattice (a = 3.149 Å), and is 6.7 Å thick, with its lowest 50% of atoms held.", "dft": "Plane-wave PAW DFT in our DFT code. Each adsorbed fragment and each step was calculated alone on a slab about 11 to 14 Å wide. Learned potentials proposed poses and paths, and rev-vdW-DF2 gave the structures and the adsorbates' harmonic vibrations. r²SCAN+rVV10, optB88-vdW and RPBE are single points on those. optB88-vdW is close kin to rev-vdW-DF2, so their agreement shows little. RPBE has no dispersion, and can leave a molecule unbound on those structures, which acts as a false barrier to its landing, so its kinetics means little for bulky precursors.", "network": "The steps were listed by rule: the loss of each ligand, the scissions of small fragments, chosen transfers of H and of ligands, and the ways to volatile products. A step outside that list may be faster. A metal complex or silane that any of our cycles doses is taken only in the pose in which it lands, even where a step makes it on the face. Some have a form that is lower by 0.2 to about 2 eV, so such a step can be far too slow.", "rates": "Harmonic transition-state theory, on the adsorbates' own modes less a saddle's lowest, with those under 50 cm⁻¹ raised to that, and ideal gases with their full entropy. There's no tunnelling, and equivalent paths count once. Diffusion and a molecule's landing in its adsorbed state are assumed to have no barrier. An atom joins or leaves a solid, with no barrier, as a bare adatom. On a flat face a lone one usually lies well above the solid, so the last ligand may leave more easily at a real step or island. A metal atom can also do so with one of the face's O, as at a kink, and in a further run with one halogen. Either can give etching, which may or may not be real. Where DFT's layers of a compound film's own elements, or of Al or Zn, gather into islands, atoms also pass straight between those and the solids, which can speed etching as well as growth, though a step's values are a lone adatom's. Other atoms first have to leave theirs.", "simulation": "Our own mean-field rate equations, with 15 sites a nm² and nothing fitted to measurements, ran from the clean face for up to 100 cycles. Residues can go on building up for thousands, so even a growth that isn't marked as still changing may later fall, or stop. By-products never return, one with a metal, Si or B but no C or H leaves no faster than its vapour pressure in that functional allows (where it isn't also a reactant, and the calculated solids and 100 Pa of O2 can make it up; RPBE's is often many powers of ten above the others', and can give false etching), and the face keeps its structure. In a cycle, residues stay on top and block the face, and a solid that their chemical potentials favour is only noted. The precursor was also run by itself, on the steps that all its cycles on this face share, and once more with its metal's carbides, nitrides, oxides and phosphides free to grow and one atomic layer of the film within reach. Any carbon of its own can also become graphite, with no barrier, in a third such run, and in no other. In those three its own O, and its N except on a nitride, are crowded as its other fragments are. No other solid has a surface of its own, so the model can miss the growth of an oxide that ends a real window. The cycles ended sooner only where they repeated exactly, or were very slow to integrate. Any others are marked as still changing if their deposit varied by over 5% plus 0.005 atoms a nm² in the last 30, unless they swing. A swing's mean can depend on the time steps. Bare foreign adatoms that are under 1e-20 a site name no solid, unless the face also holds islands of them, or bare carbon chains. A gas whose solids weren't calculated is assumed to have another halide's vapour pressure: MoOI4 takes MoOBr4's. In rev-vdW-DF2 at 300 °C, 37 pairs of one metal's like chlorides, bromides and iodides, of which at least one was under 100 Pa, differed by a mean 0.8 powers of ten (6% of the free energy of vaporisation), and Mo's and Rh's fluorides by up to 4.", "crowding": "A fragment's binding weakens as in DFT's layers of it, or of one with the same two or more atoms other than H, and steeply beyond the densest, which a small cell can make too sharp for a large ligand. Any other, and NH3, is raised by the layer's spreading pressure times its van der Waals footprint, and if it's volatile by at most its binding. Any attraction in DFT's layers is left out, unless single atoms gather into islands. A gas with a calculated vapour pressure counts as volatile above 1e-4 Pa, a sharp switch that can itself start or stop the growth. Only this cycle's own layers lend their curves, so another cycle on this face may crowd the same fragment differently. A molecule that may lie on top of the layer takes almost no room, so one that evaporates slowly can pile up past a layer. A metal complex's saddle is raised as its reactants are, and any other by the mean of its two sides. There are no hydrogen bonds between unlike species, so NH3 and H2O are hindered too much. In 5678 of our rev-vdW-DF2 calculations of a fragment or a saddle in a layer of another, made after this rule was chosen, the mean rise was 0.52 eV, and 0.80 eV by this rule, whose mean error was 0.50 eV (77% of the rises' mean size). 40% of those layers were of O, CO, Cl or F, and 75% on pure metals. A full layer can jam, since a step's products need their whole size in it, which can give a false lack of growth. Growth can be very sensitive to those sizes: making one residue 7% smaller cut one cycle's a hundredfold, and giving fragments that differ only in H their own sizes, in place of one, moved some onsets by over 200 K, in several functionals alike. The model also assumes that H crowds only H, that bare metal atoms crowd only each other, that a co-reactant's own O, N, halogen, Si, B, Al or Zn species crowd only each other (but for O beside a halide or oxide precursor), and that all the rest crowd each other. In DFT's layers those groups do crowd each other. The assumption stands in for a real layer's defects and for reactions on top of it, so the groups' amounts can add up to more than a real face holds. One further run has a single group."}, "checks_against_measurements": ["This model missed our pass mark against published processes (70% of each outcome right, and temperatures within 50 K, better than guessing their median and 75% in order). So did an earlier version, whose cases guided its changes. It ran at its own doses, on flat faces, and is fitted to no case, but wasn't built blind to any. Growth counted, self-limited or not, at any temperature that the paper tried, unless one foreign solid stayed favoured. The figures are rev-vdW-DF2's. Its new cases are too few for a pass. Of 6 processes that grew the metal, it grew it in 3, but all of those are just old cases with one more dose. In 6 that grew an oxide or a nitride, it grew no metal, but nothing else either. For 7 precursors, its temperatures of decomposition were a mean 219 K from the published ones (42% of the absolute temperature; +162 K with its sign), or 120 K (23%; +40 K) if their carbon can become graphite, against 85 K for guessing their median. Many of the published ones are only upper bounds, and one is disputed. On the old cases, which are no test of the changes, it grew the metal in 19 of the 24 that did (RPBE in 4, and rev-vdW-DF2 in 2 if every adsorbate crowds every other), and wrongly in 3 of the 11 that didn't. It was off by 78 K (16%; +58 K) in 18 lowest reported temperatures of growth, against 47 K for guessing, and by 267 K (50%; +255 K) in 8 of decomposition, or 126 K (24%; +37 K) with graphite, against 86 K. Temperatures outside 50 to 650 °C count as those ends, and without graphite 9 of the 15 precursors didn't decompose below 650 °C. Most of the processes that grew the metal burn the ligands of Ru, Rh or Ir, and none confirms the model's growth from a chloride, or of a silicide or an aluminide.", "Against the tabulated enthalpies of 26 whole reactions of 12 precursors (halides, carbonyls and RuO₄), for each molecule of precursor, the mean absolute error was 1.57 eV (47% of the mean size) in rev-vdW-DF2, 1.59 (47%) in r²SCAN+rVV10, 1.94 (57%) in optB88-vdW and 1.76 (52%) in RPBE. Every one was too far uphill in every method, so the methods' spread doesn't show this error. VASP repeated three of them in all but RPBE, and was a further 0.05 to 0.36 eV uphill (2% to 13% of the error). In rev-vdW-DF2, 93 differences between them of over 0.3 eV (5.1 on average) were 15% off, and 95% had the right sign. So rev-vdW-DF2 missed our pass mark (0.5 eV and 15%). For 3 that burn two precursors' ligands, the mean absolute error was 5.53 eV (8.9% of the mean size) in rev-vdW-DF2, 4.46 (7.1%) in r²SCAN+rVV10, 5.67 (9.1%) in optB88-vdW and 4.88 (7.8%) in RPBE. So rev-vdW-DF2 missed our pass mark (the same).", "Against 15 barriers of small molecules on Ru, Rh, Ir and NiAl, derived from measurements (three are those of functionals that match molecular beams, one of them RPBE), the mean absolute error was 0.41 eV (46% of the mean size) in rev-vdW-DF2, 0.50 (55%) in r²SCAN+rVV10, 0.35 (39%) in optB88-vdW and 0.16 (18%) in RPBE. On average rev-vdW-DF2 put the 7 from the gas 0.56 eV (77%) too low, the 5 splittings on the surface 0.29 eV (31%) too low and the 3 recombinations 0.28 eV (22%) too high. In rev-vdW-DF2, 29 differences between them of over 0.2 eV (0.87 on average) were 58% off, and 86% had the right sign. So rev-vdW-DF2 missed our pass mark (0.2 eV and 25%, with differences under 50% off and 85% right in sign). RPBE met it. Trends between faces are barely tested. No measured case had a halogen, a precursor or a large ligand, or was on Mo or a silicide.", "Against 9 binding energies of H, O and small molecules on Ru, Rh and Ir, derived from measurements, the mean absolute error was 0.33 eV (29% of the mean size) in rev-vdW-DF2, 0.49 (43%) in r²SCAN+rVV10, 0.33 (29%) in optB88-vdW and 0.29 (25%) in RPBE. In rev-vdW-DF2, all of them were too strong. RPBE's error is mostly that of NH₃ and two alkanes, which it binds too weakly or not at all. In rev-vdW-DF2, 7 differences between them of over 0.2 eV (0.61 on average) were 25% off, and 100% had the right sign. So rev-vdW-DF2 missed our pass mark (0.2 eV and 25%, with differences under 50% off and 85% right in sign). Trends between faces are barely tested. No measured case had a halogen, a precursor or a large ligand, or was on Mo or a compound."], "this_network": {"fragments": 26, "steps": {"with a saddle": 32, "with no saddle on their lowest proposed path": 2, "with an estimated top": 1, "dropped, since a fragment of theirs falls apart by itself": 6, "left out for want of a value": 1}, "layers": 4, "left_out": ["MoI* + H* → Mo* + HI*"]}, "how_steps_are_given": "Each functional's list is the reaction energy and the barrier (electronic, in eV), and log10 of the rate constant per second at 200, 300 and 400 °C. All are for the bare face, and count from reactants that lie apart, so crowding changes them. A rate is the constant times each reactant's coverage, and a landing's is for one site at its dose's pressure. The bonds and the prefactor are rev-vdW-DF2's, and the prefactor goes with the electronic barrier at 300 °C. The lists of fastest steps rank only scissions, chosen transfers and desorption, and not additions or most other reverse steps, which may be faster.", "cycle": {"simulation": "rev-vdW-DF2's at 400 °C", "outcome": "no growth of Mo, with solid MoO2 favoured", "route": "A closed route for one unit of film, which doesn't run at any useful rate. It's pieced together from the commonest steps in any of that simulation's cycles, with a preference for taking up a co-reactant and for ordinary by-products. On balance this route takes up no O2.", "net": {"reaction": "MoO2I2(g) + H2(g) → Mo(s) + O2(g) + 2 HI(g)", "electronic energy, and free energy at 200, 300 and 400 °C with each gas at 1 bar, in eV": {"rev-vdW-DF2": [5.43, 4.71, 4.58, 4.45], "r²SCAN+rVV10": [5.38, 4.66, 4.53, 4.4], "optB88-vdW": [5.68, 4.97, 4.83, 4.7], "RPBE": [5.55, 4.83, 4.7, 4.57]}, "agreement": "The functionals agree on the sign at 300 °C, where they differ by up to 0.30 eV, or 6% of its mean size.", "by_other_methods": {"about": "Enthalpy at 298 K, partly from measurement. The gases and the solid's free atoms are in each method, in Gaussians, with rev-vdW-DF2's vibrations. The atoms condense by their elements' measured enthalpies of sublimation (CRC Handbook, 2000), and a compound forms from its elements in rev-vdW-DF2. It has no spin–orbit coupling, whose lowering of a heavy atom would put deposition further downhill. No rate or simulation uses it. Against the tabulated enthalpies of 12 reductions of gaseous halides and oxides by H₂, the mean absolute error was 0.46 eV (20% of the mean size) in ωB97M-V, 0.55 (23%) in ωB97M(2) and 0.35 (15%) in CCSD(T). So ωB97M-V missed our pass mark (0.5 eV and 15%). On the 26 reactions by which the slabs' methods were checked, the mean absolute error was 0.72 eV (21% of the mean size) in ωB97M-V, 0.85 (25%) in ωB97M(2) and 0.32 (9.4%) in CCSD(T). On the 3 that burn ligands, the mean absolute error was 1.68 eV (2.7% of the mean size) in ωB97M-V, 1.68 (2.7%) in ωB97M(2) and 0.32 (2.1%) in CCSD(T) (on the 1 that gave a value). No scored case had Rh or Ir.", "enthalpy_at_25_°C_eV": {"CCSD(T)": 4.51, "ωB97M-V": 3.71, "ωB97M(2)": 4.91}}}, "doses": [{"dose": "MoO2I2", "sum": "MoO2I2(g) + 2 H* → Mo(s) + 2 HI(g) + 2 O*", "steps": [{"step": "MoO2I2(g) → MoO2I2*", "rev-vdW-DF2": [-6.28, 0.0, 3.6, 3.6, 3.5], "r²SCAN+rVV10": [-7.0, 0.0, 3.6, 3.6, 3.5], "optB88-vdW": [-6.14, 0.0, 3.6, 3.6, 3.5], "RPBE": [-4.01, 0.0, 3.6, 3.6, 3.5]}, {"step": "MoO2I2* → MoO2* + 2 I*, with no saddle by assumption", "note": "Many starts of MoO2I2* fell apart as they relaxed on the learned potential PET-MAD, so the simulation lets it split and rejoin with no saddle, beside any path that has one. DFT didn't test that.", "reaction_energy_eV": {"rev-vdW-DF2": -0.54, "r²SCAN+rVV10": -0.49, "optB88-vdW": -0.56, "RPBE": -0.6}}, {"step": "MoO2* → MoO* + O*", "rev-vdW-DF2": [0.02, 10.8, 11.1, 11.3], "r²SCAN+rVV10": [-0.01, 10.8, 11.1, 11.3], "optB88-vdW": [-0.01, 0.15, 11.0, 11.3, 11.5], "RPBE": [-0.07, 0.07, 11.8, 11.9, 12.0], "bonds_at_the_saddle": "Mo–O 3.15 Å", "log10_prefactor": 12.6}, {"step": "MoO* → Mo(s) + O*, as at a kink, with no saddle by assumption", "reaction_energy_eV": {"rev-vdW-DF2": -1.58, "r²SCAN+rVV10": -1.63, "optB88-vdW": -1.51, "RPBE": -1.52}}, {"step": "H* + I* → HI*", "times": "2", "rev-vdW-DF2": [2.44, 2.46, -13.0, -8.4, -5.2], "r²SCAN+rVV10": [2.66, 2.68, -15.2, -10.3, -6.8], "optB88-vdW": [2.44, 2.46, -12.9, -8.4, -5.2], "RPBE": [2.37, 2.41, -12.4, -8.0, -4.9], "bonds_at_the_saddle": "I–H 1.74 Å", "log10_prefactor": 13.2}, {"step": "HI* → HI(g)", "times": "2", "rev-vdW-DF2": [0.91, 0.91, 5.8, 7.4, 8.5], "r²SCAN+rVV10": [1.01, 1.01, 4.8, 6.6, 7.8], "optB88-vdW": [0.89, 0.89, 6.1, 7.6, 8.7], "RPBE": [0.32, 0.32, 12.2, 12.6, 12.9], "log10_prefactor": 15.4}]}, {"dose": "O2", "sum": "2 O* → O2(g)", "steps": [{"step": "2 O* → O2*, with no saddle by assumption", "note": "Many starts of O2* fell apart as they relaxed on the learned potential PET-MAD, so the simulation lets it split and rejoin with no saddle, beside any path that has one. DFT didn't test that.", "reaction_energy_eV": {"rev-vdW-DF2": 6.85, "r²SCAN+rVV10": 7.38, "optB88-vdW": 6.89, "RPBE": 6.29}}, {"step": "O2* → O2(g)", "rev-vdW-DF2": [1.65, 1.65, -1.2, 1.7, 3.7], "r²SCAN+rVV10": [1.42, 1.42, 1.2, 3.7, 5.4], "optB88-vdW": [1.7, 1.7, -1.8, 1.2, 3.3], "RPBE": [1.24, 1.24, 3.1, 5.3, 6.8], "log10_prefactor": 16.2}]}, {"dose": "H2", "sum": "H2(g) → 2 H*", "steps": [{"step": "H2(g) → H2*", "rev-vdW-DF2": [-0.4, 0.0, 5.8, 5.7, 5.7], "r²SCAN+rVV10": [-0.49, 0.0, 5.8, 5.7, 5.7], "optB88-vdW": [-0.35, 0.0, 5.8, 5.7, 5.7], "RPBE": [-0.21, 0.0, 5.8, 5.7, 5.7]}, {"step": "H2* → 2 H*, with no saddle by assumption", "note": "Many starts of H2* fell apart as they relaxed on the learned potential PET-MAD, so the simulation lets it split and rejoin with no saddle, beside any path that has one. DFT didn't test that.", "reaction_energy_eV": {"rev-vdW-DF2": -1.01, "r²SCAN+rVV10": -1.13, "optB88-vdW": -0.99, "RPBE": -0.95}}]}]}, "competing_reactions": {"fastest_steps_of_each_reactant_and_ligand": {"MoO2I2*": [{"step": "MoO2I2* → MoO2* + 2 I*, with no saddle by assumption", "values": "as above"}, {"step": "MoO2I2* → MoO2I* + I*", "rev-vdW-DF2": [-0.36, 0.35, 9.0, 9.6, 10.1], "r²SCAN+rVV10": [-0.3, 0.39, 8.6, 9.3, 9.8], "optB88-vdW": [-0.38, 0.29, 9.6, 10.2, 10.5], "RPBE": [-0.38, 0.33, 9.2, 9.8, 10.3], "bonds_at_the_saddle": "Mo–I 3.85 Å", "log10_prefactor": 12.7}, {"step": "MoO2I2* → MoOI2* + O*", "rev-vdW-DF2": [-0.27, 0.42, 8.5, 9.2, 9.8], "r²SCAN+rVV10": [-0.24, 0.45, 8.2, 9.0, 9.6], "optB88-vdW": [-0.32, 0.4, 8.7, 9.4, 10.0], "RPBE": [-0.33, 0.38, 8.9, 9.6, 10.1], "bonds_at_the_saddle": "Mo–O 2.69 Å", "log10_prefactor": 12.9}, {"step": "MoO2I2* → MoO2I2(g)", "rev-vdW-DF2": [6.28, 6.28, -47.5, -35.9, -27.9], "r²SCAN+rVV10": [7.0, 7.0, -55.2, -42.3, -33.3], "optB88-vdW": [6.14, 6.14, -46.0, -34.7, -26.9], "RPBE": [4.01, 4.01, -23.3, -16.0, -10.9], "log10_prefactor": 19.3}], "O2*": [{"step": "O2* → 2 O*", "rev-vdW-DF2": [-6.85, 0.08, 11.6, 11.7, 11.8], "r²SCAN+rVV10": [-7.38, 0.05, 11.9, 12.0, 12.1], "optB88-vdW": [-6.89, 0.08, 11.6, 11.8, 11.9], "RPBE": [-6.29, 0.14, 11.0, 11.2, 11.4], "bonds_at_the_saddle": "O–O 1.30 Å", "log10_prefactor": 12.4}, {"step": "O2* → O2(g)", "values": "as above"}], "H2*": [{"step": "H2* → 2 H*", "rev-vdW-DF2": [-1.01, 0.07, 12.9, 12.9, 13.0], "r²SCAN+rVV10": [-1.13, 0.05, 13.0, 13.1, 13.1], "optB88-vdW": [-0.99, 0.09, 12.7, 12.8, 12.8], "RPBE": [-0.95, 0.07, 12.9, 12.9, 12.9], "bonds_at_the_saddle": "H–H 1.02 Å", "log10_prefactor": 13.5}, {"step": "H2* → H2(g)", "rev-vdW-DF2": [0.4, 0.4, 10.5, 11.1, 11.6], "r²SCAN+rVV10": [0.49, 0.49, 9.5, 10.3, 10.9], "optB88-vdW": [0.35, 0.35, 11.0, 11.6, 11.9], "RPBE": [0.21, 0.21, 12.6, 12.8, 13.0], "log10_prefactor": 14.7}]}, "the_precursor_alone": {"about": "One dose and purge of the precursor on the clean face at 400 °C, in rev-vdW-DF2's simulation.", "gases_given_off_less_taken_up_per_nm2": {"MoO2I2(g)": -11, "MoOI3(g)": 7.0, "I2(g)": 0.067, "MoOI2(g)": 0.014}, "left_on_each_nm2": {"O*": 14}, "doubt": "For its gases to leave at 400 °C, the model's crowding has to weaken their binding: MoOI3's by at least 4.2 eV. On a real face they may stay, or react in another way.", "one_of_its_routes": "MoO2I2(g) → 1/3 Mo(s) + 2/3 MoOI3(g) + 4/3 O*", "steps": [{"step": "MoO2I2(g) → MoO2I2*", "values": "as above"}, {"step": "MoO2I2* → MoOI2* + O*", "times": "2/3", "values": "as above"}, {"step": "MoO2I2* → MoO2* + 2 I*, with no saddle by assumption", "times": "1/3", "values": "as above"}, {"step": "MoOI2* + I* → MoOI3*", "times": "2/3", "rev-vdW-DF2": [0.24, 0.45, 7.8, 8.6, 9.2], "r²SCAN+rVV10": [0.24, 0.51, 7.1, 8.1, 8.7], "optB88-vdW": [0.25, 0.44, 7.9, 8.7, 9.3], "RPBE": [0.32, 0.48, 7.4, 8.3, 9.0], "bonds_at_the_saddle": "Mo–I 3.12 Å", "log10_prefactor": 12.5}, {"step": "MoOI3* → MoOI3(g)", "times": "2/3", "rev-vdW-DF2": [6.97, 6.97, -54.2, -41.4, -32.4], "r²SCAN+rVV10": [7.53, 7.53, -60.1, -46.3, -36.6], "optB88-vdW": [6.79, 6.79, -52.3, -39.8, -31.1], "RPBE": [4.58, 4.58, -28.7, -20.4, -14.5], "log10_prefactor": 19.9}, {"step": "MoO2* → MoO* + O*", "times": "1/3", "values": "as above"}, {"step": "MoO* → Mo(s) + O*, as at a kink, with no saddle by assumption", "times": "1/3", "values": "as above"}]}, "by_thermodynamics": {"about": "Each reactant's most favourable overall reaction by itself or with the film, whatever its rate, among the calculated solids and this network's gases, by rev-vdW-DF2's free energy at 300 °C.", "MoO2I2": {"reaction": "Mo(s) + MoO2I2(g) → MoI2(s) + MoO2(s)", "electronic energy, and free energy at 200, 300 and 400 °C with each gas at 1 bar, in eV": {"rev-vdW-DF2": [-2.69, -1.48, -1.24, -1.01], "r²SCAN+rVV10": [-3.13, -1.92, -1.68, -1.45], "optB88-vdW": [-2.95, -1.74, -1.5, -1.27], "RPBE": [-0.73, 0.47, 0.71, 0.95]}, "agreement": "The functionals disagree on the sign at 300 °C, where they differ by up to 2.39 eV, or 186% of its mean size."}, "O2": {"reaction": "Mo(s) + O2(g) → MoO2(s)", "electronic energy, and free energy at 200, 300 and 400 °C with each gas at 1 bar, in eV": {"rev-vdW-DF2": [-6.27, -5.32, -5.13, -4.94], "r²SCAN+rVV10": [-6.48, -5.53, -5.34, -5.15], "optB88-vdW": [-6.56, -5.61, -5.42, -5.23], "RPBE": [-5.19, -4.23, -4.04, -3.86]}, "agreement": "The functionals agree on the sign at 300 °C, where they differ by up to 1.38 eV, or 28% of its mean size."}, "H2": "none"}, "decomposition_in_the_gas": {"method": "Single points in Gaussian bases in our DFT code, on PBE0-D3(BJ) structures, for the single steps that a search with the learned potential OrbMol-v2 found likeliest. Saddles have transition-state theory's rates, and bonds that break without one a ceiling, from rejoining at every collision. The rates are for 10 Pa of the vapour in 100 Pa of N2, and are forward ones alone, so less is lost where the products rejoin. Surfaces, chains and routes of several steps aren't counted, and can be far faster. Against 5 measured rates of silanes' and aluminium alkyls' eliminations at high pressure, the rates were off by a mean factor of 18.1 in ωB97M-V, 19.8 in PBE0-D3(BJ) and 86.0 in r²SCAN-D4. As free-energy barriers, in ωB97M-V, 8 differences between them of over 0.2 eV (0.68 on average) were 29% off, and 100% had the right sign. So ωB97M-V missed our pass mark (tenfold, with differences under 50% off and 85% right in sign). No transition metal's rate was checked, nor the slowing at low pressure. These rates aren't in the simulation.", "MoO2I2": {"fastest_at_400_°C": "MoO2I2 → MoO2I + I", "log10 of a ceiling on the calculated channels' forward rate per second at 200, 300 and 400 °C": {"ωB97M-V": [-12.8, -8.4, -5.3], "PBE0-D3(BJ)": [-15.4, -10.5, -7.0], "r²SCAN-D4": [-16.6, -11.4, -7.8], "ωB97M(2)": [-16.1, -11.0, -7.5], "CCSD(T)": [-15.3, -10.3, -6.9]}}, "O2": {"fastest_at_400_°C": "O2 → 2 O", "log10 of a ceiling on the calculated channels' forward rate per second at 200, 300 and 400 °C": {"ωB97M-V": [-48.3, -38.7, -32.0], "PBE0-D3(BJ)": [-49.1, -39.4, -32.5], "r²SCAN-D4": [-51.4, -41.2, -34.1], "ωB97M(2)": [-47.9, -38.4, -31.7], "CCSD(T)": [-45.8, -36.6, -30.2]}}, "H2": {"fastest_at_400_°C": "H2 → 2 H", "log10 of a ceiling on the calculated channels' forward rate per second at 200, 300 and 400 °C": {"ωB97M-V": [-39.8, -31.6, -25.8], "PBE0-D3(BJ)": [-38.0, -30.1, -24.5], "r²SCAN-D4": [-39.4, -31.3, -25.6], "ωB97M(2)": [-39.8, -31.6, -25.8], "CCSD(T)": [-40.2, -31.9, -26.1]}}}}, "simulated_growth": {"about": "Simulated every 25 °C. Growth is the metal's atoms a nm² in the last cycle, and counts from 0.15. It's unlimited, as in chemical vapour deposition, if it's over 30 or if a dose of the precursor by itself still deposits over a quarter as much after 200 to 1,900 s of it, on the shared steps, which lack any traps or routes that this cycle's add. That deposit may then still be changing, by tenfold or more. What one reactant deposits otherwise is named at about that share, and etching is a net loss of the metal. Such rates assume an endless supply of gas. Self-limited growth needn't be saturated, since the cycle may clear the residues that stop a reactant by itself. A window is where growth is self-limited, the metal's share of the deposit is within 9 at.% of the film's, the precursor doesn't go on depositing with its residues, and no foreign solid is named. One is named only if it's favoured at the end of every dose (in unlimited growth, of the precursor's), among the elements and the incomplete set of compounds, nearly all binary, that were calculated. The face also has to hold over one atom a nm² of each of its foreign elements, even if only in whole ligands, so a solid may be favoured within a window too. Of several, the one that gains most for each of its atoms is named, though another may be more stable. All four functionals put every checked deposition from a halide, a carbonyl or RuO4 too far uphill, by about half of its enthalpy's mean size, so a lack of growth, or etching, may be false even where they agree.", "doubt": "In rev-vdW-DF2 MoO2I2's dose is over 10,000 times its vapour pressure at 50 to 75 °C, so it would probably just condense there. The model doesn't let it, so any growth there may be false. Near or below the simulated amounts of O*, DFT's layers rebuild the face or react, so their saturation is unsure, and a real face may go on reacting.", "rev-vdW-DF2": {"outcomes": {"50 to 425 °C": "no growth of Mo, with solid MoO2 favoured", "450 to 650 °C": "no growth of Mo"}, "°C": [100, 150, 200, 250, 300, 350, 400], "Mo in a cycle": [0, 0, 0, 0, 0, 0, 0], "Mo from the precursor alone": [0, 0, 0, 0, 0.0086, 0, 0], "at_400_°C_where_the_cycles_give_no_growth": {"left_on_each_nm2": {"O*": 14}, "most_limiting_step": "2 OH* → H2O* + O*, in the dose and purge of H2. Its barrier on the bare face is 0.55 eV. Made ten times faster both ways, it raises the growth a few cycles later from 2.7e-07 to 0.0027, the most of 12 tried that pile up no residue. Over the last 20 of 200 more cycles the mean growth is 0.0027 with that haste, and 2.7e-07 without."}}, "r²SCAN+rVV10": {"outcomes": {"50 to 425 °C": "no growth of Mo, with solid MoO2 favoured", "450 to 650 °C": "no growth of Mo"}, "°C": [100, 150, 200, 250, 300, 350, 400], "Mo in a cycle": [0, 0, 0, 0, 0, 0, 0], "Mo from the precursor alone": [0, 0, 0, 0.027, 0, 0, 0], "at_400_°C_where_the_cycles_give_no_growth": {"left_on_each_nm2": {"O*": 14}, "most_limiting_step": "2 OH* → H2O* + O*, in the dose and purge of H2. Its barrier on the bare face is 0.61 eV. Made ten times faster both ways, it raises the growth a few cycles later from 0.0001 to 0.0018, the most of 11 tried that pile up no residue. Over the last 20 of 200 more cycles the mean growth is 0.0018 with that haste, and 0.0001 without."}}, "optB88-vdW": {"outcomes": {"50 to 500 °C": "no growth of Mo, with solid MoO2 favoured", "525 to 650 °C": "no growth of Mo"}, "°C": [100, 150, 200, 250, 300, 350, 400], "Mo in a cycle": [0, 0, 0, 0, 0, 0, 0], "Mo from the precursor alone": [0, 0, 0.012, 0.025, 0, 0, 0], "at_400_°C_where_the_cycles_give_no_growth": {"left_on_each_nm2": {"O*": 14}}}, "RPBE": {"outcomes": {"50 to 375 °C": "no growth of Mo, with solid Mo4O11 favoured", "400 to 650 °C": "no growth of Mo"}, "°C": [100, 150, 200, 250, 300, 350, 400], "Mo in a cycle": [0, 0, 0, 0, 0, 0, 0], "Mo from the precursor alone": [0, 0, 0, 0, 0, 0, 0], "at_400_°C_where_the_cycles_give_no_growth": {"left_on_each_nm2": {"O*": 14}}}, "rev-vdW-DF2, if every adsorbate crowds every other": {"50 to 650 °C": "no growth of Mo, with solid MoO2 favoured"}, "rev-vdW-DF2, if a metal atom can join or leave the film with one halogen, as at a kink": {"50 to 425 °C": "no growth of Mo, with solid MoO2 favoured", "450 to 650 °C": "no growth of Mo"}}, "one_simulated_cycle": {"about": "Cycle 3 of rev-vdW-DF2's simulation at 400 °C, on each nm². Only the largest amounts are given.", "doses": [{"dose": "MoO2I2", "gases_given_off_less_taken_up": {"MoO2I2(g)": -0.0063, "MoOI2(g)": 0.0063}, "left_after_its_purge": {"O*": 14}}, {"dose": "O2", "gases_given_off_less_taken_up": {"O2(g)": -0.55}, "left_after_its_purge": {"O*": 15}}, {"dose": "H2", "gases_given_off_less_taken_up": {"H2(g)": -1.1, "H2O(g)": 1.1}, "left_after_its_purge": {"O*": 14}}]}, "simulated_window_up_to_400_°C": {"rev-vdW-DF2": "none", "r²SCAN+rVV10": "none", "optB88-vdW": "none", "RPBE": "none", "agreement": "No functional has one.", "rev-vdW-DF2, if every adsorbate crowds every other": "none", "rev-vdW-DF2, if the steps whose tops weren't found have no barrier": "none", "rev-vdW-DF2, if a metal atom can join or leave the film with one halogen, as at a kink": "none"}}